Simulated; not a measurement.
{"formula": "CaY4Se5", "space_group": "I4/m", "property": "relaxed structure and formation energy", "method": {"name": "r²SCAN", "program": "dft", "known_error": "On compounds other than oxides and halides in our tests, it missed measured formation enthalpies by 0.06 eV per atom and volumes by 1.6% on average. Its competing phases and elements may have used any of our builds. Put on one zero, their energies agreed within 0.13 meV per atom in nine of ten, but about one magnetic run in fifty ended in another state."}, "notes": ["A learned potential took the relaxation's first steps, and DFT finished it. No distortion of lower symmetry was looked for, except any that an order of spins or orbitals brings, so the crystal may be unstable against one.", "The hull is built from a list of measured and predicted phases of these elements, in the same method. Most of those were relaxed by a learned potential and then loosely by DFT, which in a few left the potential's cell as it was.", "In our tests the cohesive energies of 22 transition metals missed by 0.4 eV per atom on average, and a compound carries its elements' errors in proportion.", "The states at the Fermi level are averaged over about 0.1 eV.", "A label such as Se1 counts that element's sites, in the structure's order.", "The formation energy is relative to fcc Ca, hcp Y (ferromagnetic in r²SCAN, unlike the real metal; the moments lower that metal by about 40 meV per Y atom) and trigonal Se."], "structure": {"cell": {"a": 9.146, "c": 5.774}, "sites": [["Ca", "2a", 0, 0, 0], ["Y", "8h", 0.1998, 0.3984, 0], ["Se", "2b", 0, 0, 0.5], ["Se", "8h", 0.0989, 0.6996, 0]], "relaxed_in": "r²SCAN", "before_relaxation": {"source": "a calculated one from the Alexandria database", "space_group": "I4/m", "cell": {"a": 9.176, "c": 5.807}, "sites": [["Ca", "2a", 0, 0, 0], ["Y", "8h", 0.2001, 0.3987, 0], ["Se", "2b", 0, 0, 0.5], ["Se", "8h", 0.0988, 0.6996, 0]]}}, "values": {"formation_energy_eV_per_atom": -2.062, "energy_above_hull_meV_per_atom": 12, "cohesive_energy_eV_per_atom": 5.18, "band_gap_eV": 0.0, "states_at_fermi_level_per_eV_per_atom": 0.44, "unenhanced_sommerfeld_coefficient_mJ_per_K2_per_mol_of_atoms": 1.03, "density_g_per_cm3": 5.44, "volume_Å3_per_atom": 24.15, "magnetic_order": "none", "dimensions_of_bonding": 3, "is_polar": false, "nearest_neighbours_Å": {"Y–Se": 2.87, "Ca–Se": 2.89}, "neighbours": {"Ca": "6 Se at 2.89 Å [CaSe₆ octahedron]", "Y": "6 Se at 2.87 to 2.91 Å [YSe₆ octahedron]", "Se1": "2 Ca at 2.89 Å and 4 Y at 2.90 Å", "Se2": "5 Y (1 at 2.87, 3 at 2.89 and 1 at 2.91 Å) and 1 Ca at 2.89 Å"}, "lowest_mixture_of_other_formulas": [{"formula": "CaY2Se3", "space_group": "P-3m1", "share_of_atoms": 0.6, "formation_energy_eV_per_atom": -2.117, "structure_is_from": "OQMD"}, {"formula": "YSe", "space_group": "P6_3/mmc", "share_of_atoms": 0.4, "formation_energy_eV_per_atom": -2.01, "structure_is_from": "OQMD"}], "energy_above_that_mixture_meV_per_atom": 12}, "notes_on_the_results": {"notes": ["Through its 6 Se, Ca shares edges with 12 Y, and corners with 2 Ca (Ca–Se–Ca 180°) and 4 Y. Through its 6 Se, Y shares edges with 3 Ca and 9 Y, and corners with 1 Ca and 5 Y (Y–Se–Y 179 to 180°).", "Another structure of this formula, one built by analogy with a form of SmY₄Se₅, in space group R-3m, lies 9 meV per atom below the crystal. That structure has a formation energy of −2.072 eV per atom and 24.2 Å³ per atom, and is listed with 10 atoms in its primitive cell. On its own mesh of k-points, that structure's gap is zero in r²SCAN.", "The YSe in the mixture lies 3 meV per atom below a measured form, which is in space group Fm-3m (COD 1538958).", "No lower state came from starting with parallel spins."]}, "run_times": {"relaxation_and_ground_state": ["The learned potential PET-MAD, first guess at the structure, which DFT may not use (10 atoms): 12 s on 4 vCPUs (AMD EPYC).", "r²SCAN single point, 5 runs (10 atoms): from 9 s (45 k-points, spin-polarised) to 18 s (360 k-points) on 4 vCPUs (AMD EPYC), summing to 64 s.", "r²SCAN relaxation (10 atoms, 160 k-points, 5 steps): 9 s on 16 vCPUs (AMD EPYC).", "r²SCAN single point with band energies (10 atoms, 180 k-points, bands at 125 k-points): 11 s on 16 vCPUs (AMD EPYC).", "Together these used 10 vCPU-minutes."]}}